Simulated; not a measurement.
{"formula": "Hf3VRh2", "space_group": "P4/mmm", "property": "magnetic ground state among collinear orders", "method": {"name": "r²SCAN", "program": "dft", "known_error": "On metals of V to Ni other than oxides and halides in our tests, it told rightly whether a magnet has a net moment or is an antiferromagnet in 82 of 96, made strong magnets' net moments 14% too large on average, and gave moments to 13 of 22 that have no magnetic order. Its competing phases and elements may have used any of our builds. Put on one zero, their energies agreed within 0.13 meV per atom in nine of ten, but about one magnetic run in fifty ended in another state."}, "notes": ["The moments are spins alone, and a site's is that within a sphere whose radius is about 0.4 of its atom's shortest bond.", "The values with spin–orbit coupling rest on a further run, with no atom moved and the spins started along c. All the others leave it out.", "Plain r²SCAN's moments in the antiferromagnetic metals that we tested were about right where the measured ones are large, but 1 to 2 μB too high where those are about 2 μB or less. Plain r²SCAN also gives moments, small or large, to many metals that have no magnetic order."], "caution": "Some of these results are doubtful; see the notes after them.", "structure": {"cell": {"a": 3.3, "c": 9.654}, "sites": [["Hf", "1a", 0, 0, 0], ["Hf", "2g", 0, 0, 0.3289], ["V", "1d", 0.5, 0.5, 0.5], ["Rh", "2h", 0.5, 0.5, 0.1606]], "relaxed_in": "r²SCAN", "starting_structure": "a calculated one from the Alexandria database"}, "values": {"magnetic_order": "antiferromagnetic", "kind_of_order_is_decided_in_this_method": true, "net_moment_μB_per_formula_unit": 0.0, "site_moments_μB": {"V": [1.92, -1.92]}, "with_spin_orbit": {"sizes_of_spin_moments_μB": {"V": 1.9}}, "without_it_on_the_same_k_points": {"sizes_of_spin_moments_μB": {"V": 1.91}}, "list_of_orders": [{"order": "spins opposed in half of the V–V pairs at 3.30 Å, half at 4.67 Å and all at 9.60 Å", "energy_meV_per_magnetic_atom": -42}, {"order": "spins opposed in half of the V–V pairs at 3.30 Å, half at 4.67 Å and half at 9.60 Å", "energy_meV_per_magnetic_atom": -39}, {"order": "spins opposed in half of the V–V pairs at 3.30 Å, half at 4.67 Å and none at 9.60 Å", "energy_meV_per_magnetic_atom": -38}, {"order": "the ground state's order (spins opposed in 3/4 of the V–V pairs at 3.30 Å, half at 4.67 Å and all at 9.60 Å)", "energy_meV_per_magnetic_atom": -30}, {"order": "spins opposed in all of the V–V pairs at 3.30 Å, none at 4.67 Å and all at 9.60 Å", "energy_meV_per_magnetic_atom": -12.5}, {"order": "parallel spins", "energy_meV_per_magnetic_atom": 0}]}, "ground_state": {"method": "r²SCAN", "program": "dft", "energy_above_hull_meV_per_atom": 14}, "notes_on_the_results": {"notes": ["By their coarse meshes of k-points, the list's energies can be several meV off.", "Spins are opposed in 3/4 of the V–V pairs at 3.30 Å and in half at 4.67 Å.", "This is the lowest state found from 11 collinear starts. The list's distances and energies, per V, are from rougher runs with fewer k-points, on the structure relaxed from parallel spins. With the two compared states relaxed and with the full k-points, this state lies 60 meV per V below parallel spins. The order that is lowest in the list ends 8.0 meV per V above this one. The list leaves out further states, from −22 up.", "By our own fit to the orders' energies, the couplings compete. So a non-collinear order, which this search leaves out, may be lower.", "In its magnetic order, a distortion strains the crystal by up to 1.1% and shifts atoms by up to 0.02 Å, which is averaged out in the structure that is given."]}}